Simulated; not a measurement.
{"material": "amorphous La₂Si₂O₇", "defect": "Fe in place of Si", "method": "These results are calculated by density functional theory, in the hybrid HSE06 unless a key names another functional. The film is modelled by 6 periodic cells, with no surface, which were chosen from 8 for a low energy, a wide gap and few dangling bonds. First the learned potential PET-MAD-S 1.6 quenched them from the melt at about 70 K/ps, with springs to keep hot anions from pairing. r²SCAN then aged each by keeping whichever of over 100 local disturbances lowered it, and r²SCAN+rVV10 relaxed it to zero stress. Plain r²SCAN then relaxed its atoms once more. Each site is a random Si atom of a cell. The film only relaxes about the defect, and isn't melted or annealed with it, so an impurity that was there during growth may be bonded otherwise. Our plane-wave PAW DFT code relaxed each charge at fixed volume and spin, first in r²SCAN (500 eV) from distorted starts and from the neighbouring charges' structures, and then in HSE06 (450 eV) from the best of those, and at some sites also from the bond that two holes make in the cell with nothing added, at Γ. Spin–orbit coupling and zero-point motion are left out. Charged cells have Kumagai and Oba's correction, and vertical levels that of Gake et al., both in our own code, with the film's dielectric constants from perturbation theory in r²SCAN, at Γ in one to three of its cells. A carrier that is trapped away from the defect gets a point charge of its own, even in a neutral cell. Where such a neutral has one pair and no spin, the defect's point charge is shifted by the dipole of the ions' moves. With a distant carrier the correction is rough, and can be off by more than the error stated below.", "known_error": "In our tests, mostly on vacancies, H and main-group guests in oxides and nitrides, a site's thermodynamic level in HSE06 moved by 0.05 eV in VASP at the same structures (root mean square), by 0.2 in a cell four times as large, and by 0.2 with 60% more starts, which moved a mean of six sites by 0.1. Most hardly moved, and a few by 1 eV or more. Those starts moved HSE06's vertical levels by 0.4 eV, and formation energies in both HSE06 and r²SCAN by 0.2, apart from two sites in Si₃N₄. Where we compared them, HSE06's gaps of such cells lay from about 1.5 eV under measured ones (SiO₂ and AlN) to about 1 over (Nb₂O₅), so whether a level near an edge is in a real film's gap isn't settled.", "check_against_measurements": "In HSE06, eleven vertical levels in amorphous oxides were 0.9 eV from measured absorption, photoemission and detrapping energies (root mean square), which misses our bar of 0.6, though an absorption also has the attraction that these leave out. The error in a change was 1.2 eV, against 2.1 for predicting none. HSE06's thermodynamic levels in two silicate glasses failed against redox potentials in melts: under 80% of pairs were in order, and changes were worse than predicting none. A melt compensates each charge and these cells don't, and the errors follow the defect's charge, by about 1 eV for each unit.", "definitions": "A level is the Fermi level at which two relaxed charges are equal in energy, whatever barrier lies between them. A vertical level keeps the atoms of its first charge, and has no attraction between electron and hole. Each method's edges are its own highest filled and lowest empty levels of the same cell with nothing added. They can be tail states, and they and the film's own traps can lie on the miscoordinated atoms that a fast quench leaves. U is the level at which a charge gains an electron less that at which it loses one. It is given only at sites where every carrier is on or beside the defect, and the spin on the Fe changes in both steps with no bond between anions made or broken, so its mean needn't be the difference of the mean levels. A carrier counts as spread if under about half of it lies in a sphere of 15 atoms' volume. So small a cell can't hold a shallow, hydrogen-like state. A state with no unpaired electron is spin-restricted. Each method has its own state of each charge, which is the lowest that it found before any correction, except that one with a spread carrier has to be 0.7 eV lower to count, and one with a carrier trapped elsewhere 0.5 eV. Charges that weren't tried can be lower, as the film itself can trap further carriers. A bond is any contact within 0.45 Å of the covalent radii's sum that no third atom bridges at over 80°. But two cations, or two anions, that have two N or O neighbours in common count as bonded only if they share a filled orbital near the gap. Formation energies have the Fermi level at the method's own valence edge, and exchange atoms with bcc Fe and Si. They leave out what the glass itself gained, where undoing the defect shows a gain. If the Fe held all the change, its formal valence would be the charge plus 4. An atom's spin or share is that in its Voronoi cell. Where a state lists contacts between the film's cations, two that have an N or O neighbour in common appear only if they share a filled orbital near the gap. A real bond can be missing from that list.", "charges_tried": ["+1", "0", "−1", "−2", "−3"], "site": "6 of 6", "place_angstrom": [6.64, 4.35, 7.83], "bonds_of_the_Si_that_was_there_in_r2scan": "O at 1.60, O at 1.61, O at 1.67, O at 1.68 Å", "the_host_cells_atoms_by_number_of_bonds_in_r2scan": {"La": {"6": 3, "7": 9, "8": 8}, "O": {"2": 5, "3": 45, "4": 20}, "Si": {"4": 20}}, "structure_before_relaxing_made_from_the_r2scan_host": {"lattice_angstrom": [[11.977, -0.311, 0.285], [-0.309, 11.547, -0.32], [0.277, -0.315, 11.584]], "positions_angstrom": {"La1": [6.48, 7.74, 9.42], "La2": [6.66, 2.02, 5.07], "La3": [6.73, 9.96, 1.28], "La4": [5.47, 8.17, 4.59], "La5": [9.79, 0.38, -0.18], "La6": [0.75, 9.2, 0.28], "La7": [9.28, 1.43, 8.03], "La8": [9.36, 7.27, 3.29], "La9": [0.95, -0.21, 9.03], "La10": [10.35, 4.17, 1.32], "La11": [0.18, 10.12, 3.99], "La12": [3.38, 5.8, 7.99], "La13": [4.55, 1.27, 8.06], "La14": [1.19, 6.81, 2.99], "La15": [9.71, 8.81, 7.21], "La16": [10.14, 1.26, 3.69], "La17": [2.3, 3.26, 2.92], "La18": [10.43, 4.46, 5.61], "La19": [10.85, 5.68, 9.47], "La20": [4.13, 1.22, 0.53], "O21": [10.9, 0.72, 9.35], "O22": [4.3, 6.11, 5.93], "O23": [7.11, 6.42, 4.7], "O24": [6.88, 0.84, 7.22], "O25": [5.88, 3.31, 6.88], "O26": [1.76, 9.28, 9.64], "O27": [8.2, 0.31, 10.0], "O28": [4.76, 9.42, 2.6], "O29": [12.27, -0.19, 2.82], "O30": [6.24, 9.87, 10.7], "O31": [9.47, 3.77, 10.65], "O32": [1.03, 2.46, 6.84], "O33": [11.06, 7.54, 11.03], "O34": [10.6, 5.21, 3.43], "O35": [10.61, 9.65, 9.42], "O36": [6.36, 10.16, 8.28], "O37": [7.37, 7.7, 7.06], "O38": [9.0, 10.79, 2.36], "O39": [4.6, 4.47, 3.8], "O40": [3.07, 10.6, 7.9], "O41": [2.05, 1.42, 4.75], "O42": [12.03, 2.73, 4.66], "O43": [4.12, 8.09, 8.87], "O44": [1.0, 4.77, 1.53], "O45": [1.9, 1.77, 1.2], "O46": [6.54, 0.85, 1.4], "O47": [1.96, 8.95, 2.43], "O48": [4.11, 1.54, 3.18], "O49": [1.06, 5.03, 7.97], "O50": [8.48, 10.72, 6.93], "O51": [2.17, 5.01, 4.57], "O52": [11.52, 7.1, 7.72], "O53": [6.55, 3.22, 2.64], "O54": [7.26, 5.24, 10.86], "O55": [7.47, 9.0, 3.43], "O56": [11.27, 1.8, 1.48], "O57": [9.02, 2.71, 5.3], "O58": [3.42, 3.42, 8.47], "O59": [4.2, 3.59, 1.38], "O60": [4.5, 0.99, 5.71], "O61": [8.79, 9.69, -0.13], "O62": [8.8, 2.25, 1.72], "O63": [9.44, 6.7, 5.76], "O64": [9.03, 7.57, 9.39], "O65": [5.59, 0.6, 10.04], "O66": [7.43, 3.43, 8.99], "O67": [1.95, 6.67, 11.94], "O68": [12.51, -0.58, 11.76], "O69": [2.17, 8.09, 7.31], "O70": [0.2, 9.83, 6.65], "O71": [2.98, 1.52, 10.12], "O72": [0.68, 7.87, 5.06], "O73": [5.75, 5.52, 8.5], "O74": [10.85, 3.44, 7.93], "O75": [9.69, 9.52, 4.64], "O76": [3.6, 6.93, 3.56], "O77": [2.86, 10.77, 3.8], "O78": [0.92, 2.81, 9.33], "O79": [5.92, 5.64, 1.75], "O80": [5.99, 10.03, 5.71], "O81": [2.6, 4.29, 10.76], "O82": [3.07, 10.71, 0.98], "O83": [12.04, 4.78, 11.23], "O84": [7.89, 5.05, 6.98], "O85": [8.52, 6.01, 1.39], "O86": [11.41, 8.09, 2.69], "O87": [8.15, 0.09, 4.7], "O88": [11.52, 0.4, 5.7], "O89": [6.63, 7.78, 0.38], "O90": [7.19, 2.75, 11.6], "Si91": [0.62, 1.9, 5.38], "Si92": [2.9, 9.1, 8.48], "Si93": [7.22, 2.29, 1.43], "Si94": [7.87, 3.77, 10.53], "Si95": [0.68, 8.25, 6.63], "Si96": [6.78, -0.47, 9.98], "Si97": [7.84, 6.48, 6.12], "Si98": [3.25, 9.93, 2.38], "Si99": [8.46, 10.24, 3.81], "Si100": [5.3, 4.27, 2.32], "Si101": [7.05, 6.28, 0.76], "Si102": [0.5, 1.01, 1.19], "Si103": [1.53, 5.15, 11.66], "Si104": [9.93, 8.52, 10.4], "Si105": [0.46, 3.54, 7.94], "Si106": [3.66, 5.65, 4.53], "Si107": [6.85, 10.77, 6.81], "Si108": [3.55, 0.76, 4.46], "Si109": [2.51, 3.01, 9.75], "Fe110": [6.64, 4.35, 7.83]}}, "gap_in_hse06_ev": 5.77, "gap_in_r2scan_ev": 4.46, "levels": [{"charges": "+1/0", "above_valence_edge_in_hse06_ev": 2.22, "below_conduction_edge_in_hse06_ev": 3.55, "above_valence_edge_in_r2scan_ev": 0.88, "notes_on_hse06": ["Here a carrier lies mainly on the film's atoms beyond the defect's first neighbours at charge +1, in a trap that the film has anyway or that the defect made."]}, {"charges": "0/−1", "above_valence_edge_in_hse06_ev": 0.99, "below_conduction_edge_in_hse06_ev": 4.78, "above_valence_edge_in_r2scan_ev": 0.75}, {"charges": "−1/−2", "above_valence_edge_in_hse06_ev": 3.99, "below_conduction_edge_in_hse06_ev": 1.78, "above_valence_edge_in_r2scan_ev": 3.42}, {"charges": "−2/−3", "above_valence_edge_in_hse06_ev": 5.35, "below_conduction_edge_in_hse06_ev": 0.41, "above_valence_edge_in_r2scan_ev": 5.02, "notes_on_hse06": ["Here a carrier lies mainly on the film's atoms beyond the defect's first neighbours at charge −3, in a trap that the film has anyway or that the defect made."]}, {"charges": "+1/−1", "above_valence_edge_in_hse06_ev": 1.61, "below_conduction_edge_in_hse06_ev": 4.16, "above_valence_edge_in_r2scan_ev": 0.82, "notes_on_hse06": ["Here a carrier lies mainly on the film's atoms beyond the defect's first neighbours at charge +1, in a trap that the film has anyway or that the defect made."]}], "vertical_levels": [{"from_charge": "0", "to_charge": "−1", "above_valence_edge_in_hse06_ev": 2.5, "below_conduction_edge_in_hse06_ev": 3.27}, {"from_charge": "−1", "to_charge": "−2", "above_valence_edge_in_hse06_ev": 5.28, "below_conduction_edge_in_hse06_ev": 0.48}, {"from_charge": "−2", "to_charge": "−1", "above_valence_edge_in_hse06_ev": 2.59, "below_conduction_edge_in_hse06_ev": 3.18}], "u_by_charge_in_hse06_ev": {"−1": 3.0}, "states_in_hse06": [{"charge": "+1", "unpaired_electrons": 5, "carriers": "some trapped elsewhere in the film", "lowest_of_the_charges_tried_at_fermi_levels": "below 1.61 eV", "formation_energy_in_r2scan_ev": 4.83, "correction_included_in_hse06_ev": 0.27, "bonds_of_the_added_Fe": "O at 1.81, O at 1.83, O at 1.93, O at 1.93 Å", "new_bonds_between_anions": ["O38–O61 at 1.46 Å"], "atoms_with_most_spin": [{"atom": "Fe110", "spin": 4.18}, {"atom": "O25", "spin": 0.25, "from_the_added_atom_angstrom": 1.8, "bonds": "Fe at 1.81, La at 2.24, La at 2.51 Å"}, {"atom": "O73", "spin": 0.23, "from_the_added_atom_angstrom": 1.8, "bonds": "Fe at 1.83, La at 2.31, La at 2.32 Å"}, {"atom": "O84", "spin": 0.13, "from_the_added_atom_angstrom": 1.9, "bonds": "Si at 1.64, Fe at 1.93, La at 2.59 Å"}], "trapped_pairs": [{"what": "two holes, in a new bond", "mainly_on": [{"atom": "O38", "from_the_added_atom_angstrom": 8.0, "bonds": "O at 1.46, La at 2.56, La at 2.64 Å"}, {"atom": "O61", "from_the_added_atom_angstrom": 6.7, "bonds": "O at 1.46, Si at 1.70, La at 2.54, La at 2.59 Å"}]}], "other_minima": [{"uncorrected_energy_over_this_in_hse06_ev": 1.29, "unpaired_electrons": 5}, {"uncorrected_energy_over_this_in_hse06_ev": 1.94, "unpaired_electrons": 3, "carriers": "on or beside the defect"}, {"uncorrected_energy_over_this_in_hse06_ev": 2.25, "unpaired_electrons": 1, "carriers": "on or beside the defect"}, {"uncorrected_energy_over_this_in_hse06_ev": 2.53, "unpaired_electrons": 5, "carriers": "on or beside the defect"}, {"uncorrected_energy_over_this_in_hse06_ev": 2.56, "unpaired_electrons": 5, "carriers": "on or beside the defect"}], "unpaired_electrons_tried_in_either_method": [1, 3, 5], "starts": {"HSE06": 10, "r²SCAN": 20}, "largest_force_ev_per_angstrom": 0.04, "relaxed_positions_of_atoms_that_moved_over_0.15_angstrom": {"La2": [6.55, 2.04, 4.94], "La3": [6.48, 9.97, 1.3], "La7": [9.28, 1.65, 8.19], "La16": [10.15, 1.01, 3.78], "La18": [10.27, 4.41, 5.51], "O24": [6.98, 0.84, 7.08], "O25": [5.7, 3.16, 6.68], "O28": [4.7, 9.48, 2.88], "O29": [12.16, -0.38, 2.78], "O36": [6.46, 10.18, 8.15], "O38": [9.11, 10.16, 1.2], "O41": [2.18, 1.63, 4.8], "O45": [1.92, 1.6, 1.33], "O48": [4.25, 1.57, 3.28], "O50": [8.77, 10.93, 7.05], "O55": [7.36, 8.89, 3.3], "O57": [9.03, 2.52, 5.17], "O60": [4.56, 0.71, 5.72], "O61": [8.64, 9.67, -0.09], "O63": [9.49, 6.85, 5.63], "O66": [7.51, 3.27, 9.03], "O73": [5.61, 5.69, 8.53], "O75": [9.5, 9.78, 4.51], "O77": [2.67, 10.88, 3.74], "O80": [6.9, 9.97, 5.54], "O82": [3.28, 10.65, 1.0], "O84": [8.07, 5.02, 6.72], "O87": [7.98, 0.0, 3.93], "O88": [11.7, 0.36, 5.62], "Si99": [7.95, 10.08, 4.23], "Si107": [7.18, 10.88, 6.87]}}, {"charge": "0", "unpaired_electrons": 4, "carriers": "on or beside the defect", "formation_energy_in_r2scan_ev": 5.71, "bonds_of_the_added_Fe": "O at 1.67, O at 1.75, O at 1.83, O at 1.89 Å", "atoms_with_most_spin": [{"atom": "Fe110", "spin": 3.43}, {"atom": "O73", "spin": 0.23, "from_the_added_atom_angstrom": 1.7, "bonds": "Fe at 1.75, La at 2.40, La at 2.42 Å"}, {"atom": "O66", "spin": 0.12, "from_the_added_atom_angstrom": 1.9, "bonds": "Si at 1.63, Fe at 1.89, La at 2.67 Å"}, {"atom": "O84", "spin": 0.1, "from_the_added_atom_angstrom": 1.8, "bonds": "Si at 1.65, Fe at 1.83, La at 2.77 Å"}], "other_minima": [{"uncorrected_energy_over_this_in_hse06_ev": 1.19, "unpaired_electrons": 4, "carriers": "some trapped elsewhere in the film"}], "unpaired_electrons_tried_in_either_method": [0, 2, 4], "starts": {"HSE06": 2, "r²SCAN": 13}, "largest_force_ev_per_angstrom": 0.029, "relaxed_positions_of_atoms_that_moved_over_0.15_angstrom": {"La2": [6.69, 1.85, 4.99], "La7": [9.23, 1.47, 8.17], "O66": [7.43, 3.24, 9.05], "O73": [5.68, 5.67, 8.6], "O84": [7.92, 5.04, 6.82]}}, {"charge": "−1", "unpaired_electrons": 5, "carriers": "on or beside the defect", "lowest_of_the_charges_tried_at_fermi_levels": "above 1.61 eV and below 3.99 eV", "formation_energy_in_r2scan_ev": 6.46, "correction_included_in_hse06_ev": 0.07, "bonds_of_the_added_Fe": "O at 1.80, O at 1.84, O at 1.92, O at 1.94 Å", "atoms_with_most_spin": [{"atom": "Fe110", "spin": 4.18}, {"atom": "O25", "spin": 0.27, "from_the_added_atom_angstrom": 1.8, "bonds": "Fe at 1.80, La at 2.26, La at 2.53 Å"}, {"atom": "O73", "spin": 0.22, "from_the_added_atom_angstrom": 1.8, "bonds": "Fe at 1.84, La at 2.31, La at 2.34 Å"}, {"atom": "O84", "spin": 0.14, "from_the_added_atom_angstrom": 1.9, "bonds": "Si at 1.63, Fe at 1.92, La at 2.62 Å"}], "unpaired_electrons_tried_in_either_method": [1, 3, 5], "starts": {"HSE06": 1, "r²SCAN": 16}, "largest_force_ev_per_angstrom": 0.042, "relaxed_positions_of_atoms_that_moved_over_0.15_angstrom": {"O25": [5.74, 3.17, 6.76], "O63": [9.49, 6.8, 5.66], "O66": [7.59, 3.23, 9.06], "O73": [5.62, 5.71, 8.57], "O84": [8.06, 5.05, 6.8]}}, {"charge": "−2", "unpaired_electrons": 4, "carriers": "on or beside the defect", "lowest_of_the_charges_tried_at_fermi_levels": "above 3.99 eV and below 5.35 eV", "formation_energy_in_r2scan_ev": 9.88, "correction_included_in_hse06_ev": 0.42, "bonds_of_the_added_Fe": "O at 1.88, O at 1.91, O at 2.09, O at 2.13 Å", "atoms_with_most_spin": [{"atom": "Fe110", "spin": 3.65}, {"atom": "O25", "spin": 0.11, "from_the_added_atom_angstrom": 1.9, "bonds": "Fe at 1.88, La at 2.16, La at 2.43 Å"}], "unpaired_electrons_tried_in_either_method": [0, 2, 4], "starts": {"HSE06": 2, "r²SCAN": 18}, "largest_force_ev_per_angstrom": 0.016, "relaxed_positions_of_atoms_that_moved_over_0.15_angstrom": {"La7": [9.18, 1.5, 8.16], "O25": [5.69, 3.1, 6.67], "O31": [9.55, 3.76, 10.79], "O40": [2.95, 10.7, 7.9], "O43": [4.08, 8.24, 8.88], "O60": [4.51, 0.78, 5.71], "O63": [9.51, 6.84, 5.64], "O66": [7.65, 3.18, 9.06], "O73": [5.52, 5.82, 8.68], "O84": [8.19, 5.03, 6.82], "Fe110": [6.45, 4.4, 7.79]}}, {"charge": "−3", "unpaired_electrons": 3, "carriers": "some trapped elsewhere in the film", "lowest_of_the_charges_tried_at_fermi_levels": "above 5.35 eV", "formation_energy_in_r2scan_ev": 14.9, "correction_included_in_hse06_ev": 0.89, "bonds_of_the_added_Fe": "O at 1.88, O at 1.92, O at 2.08, O at 2.12 Å", "atoms_with_most_spin": [{"atom": "Fe110", "spin": 3.65}, {"atom": "La16", "spin": -0.27, "from_the_added_atom_angstrom": 6.3, "bonds": "O at 2.45, O at 2.49, O at 2.54, O at 2.59, O at 2.60, O at 2.60, O at 2.64, O at 2.76 Å"}, {"atom": "La18", "spin": -0.17, "from_the_added_atom_angstrom": 4.4, "bonds": "O at 2.31, O at 2.40, O at 2.51, O at 2.55, O at 2.59, O at 2.65 Å"}, {"atom": "La10", "spin": -0.17, "from_the_added_atom_angstrom": 6.7, "bonds": "O at 2.38, O at 2.45, O at 2.47, O at 2.49, O at 2.55, O at 2.63, O at 2.74 Å"}], "other_minima": [{"uncorrected_energy_over_this_in_hse06_ev": 0.0, "unpaired_electrons": 5}, {"uncorrected_energy_over_this_in_hse06_ev": 0.7, "unpaired_electrons": 3, "carriers": "on or beside the defect"}], "unpaired_electrons_tried_in_either_method": [1, 3, 5], "starts": {"HSE06": 3, "r²SCAN": 19}, "largest_force_ev_per_angstrom": 0.042, "relaxed_positions_of_atoms_that_moved_over_0.15_angstrom": {"La10": [10.35, 4.11, 1.48], "La18": [10.27, 4.38, 5.53], "O25": [5.65, 3.08, 6.71], "O31": [9.56, 3.71, 10.84], "O34": [10.76, 5.42, 3.42], "O41": [2.18, 1.54, 4.84], "O54": [7.39, 5.17, 10.83], "O57": [9.08, 2.41, 5.66], "O60": [4.58, 0.77, 5.66], "O63": [9.5, 6.81, 5.63], "O66": [7.69, 3.22, 9.05], "O73": [5.52, 5.8, 8.71], "O80": [6.08, 9.9, 5.78], "O84": [8.1, 4.95, 6.65], "O88": [11.68, 0.37, 5.68], "Si94": [7.98, 3.66, 10.55], "Fe110": [6.45, 4.39, 7.8]}}]}